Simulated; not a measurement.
{"formula": "KMnS2", "space_group": "C2/c", "property": "relaxed structure and formation energy", "method": {"name": "r²SCAN", "program": "dft", "known_error": "On compounds other than oxides and halides in our tests, it missed measured formation enthalpies by 0.06 eV per atom and volumes by 1.6% on average. Its competing phases and elements may have used any of our builds. Put on one zero, their energies agreed within 0.13 meV per atom in nine of ten, but about one magnetic run in fifty ended in another state."}, "notes": ["A learned potential took the relaxation's first steps, and DFT finished it. No distortion of lower symmetry was looked for, except any that an order of spins or orbitals brings, so the crystal may be unstable against one.", "The hull is built from a list of measured and predicted phases of these elements, in the same method. Most of those were relaxed by a learned potential and then loosely by DFT, which in a few left the potential's cell as it was.", "In our tests the cohesive energies of 22 transition metals missed by 0.4 eV per atom on average, and a compound carries its elements' errors in proportion.", "The formation energy is relative to bcc K, antiferromagnetic δ-Mn (lower in r²SCAN than its usual form) and orthorhombic S₈.", "r²SCAN can choose the wrong magnetic order, or give one to a crystal that really has none."], "caution": "Some of these results are doubtful; see the notes after them.", "values": {"formation_energy_eV_per_atom": -1.138, "energy_above_hull_meV_per_atom": 41, "cohesive_energy_eV_per_atom": 3.63, "band_gap_eV": 0.71, "gap_is_direct": false, "least_direct_gap_eV": 0.72, "density_g_per_cm3": 2.44, "volume_Å3_per_atom": 26.94, "magnetic_order": "antiferromagnetic", "kind_of_order_is_decided_in_this_method": true, "net_moment_μB_per_formula_unit": 0.0, "dimensions_of_bonding": 3, "is_polar": false, "nearest_neighbours_Å": {"Mn–S": 2.27, "K–S": 3.23}, "neighbours": {"K": "6 S (2 at 3.23, 2 at 3.24 and 2 at 3.37 Å)", "Mn": "4 S at 2.27 Å and 2 Mn at 2.99 Å [MnS₄, with angles of 97, 100, 126 and 142°]", "S": "2 Mn at 2.27 Å (83° apart) and 3 K (1 at 3.23, 1 at 3.24 and 1 at 3.37 Å)"}, "shortest_distances_of_other_pairs_Å": {"K–Mn": 3.72}, "lowest_mixture_of_other_formulas": [{"formula": "K2Mn3S4", "space_group": "P2/c", "share_of_atoms": 0.614, "formation_energy_eV_per_atom": -1.301, "structure_is_from": "the Materials Project"}, {"formula": "K2S3", "space_group": "Cmc2_1", "share_of_atoms": 0.227, "formation_energy_eV_per_atom": -0.955, "structure_is_from": "the Materials Project"}, {"formula": "KMn2S4", "space_group": "Pmmn", "share_of_atoms": 0.159, "formation_energy_eV_per_atom": -1.029, "structure_is_by_analogy": true}], "energy_above_that_mixture_meV_per_atom": 41}, "structure": {"cell": {"a": 8.237, "b": 10.07, "c": 5.961, "beta": 119.34}, "sites": [["K", "4e", 0, 0.1449, 0.25], ["Mn", "4e", 0, 0.514, 0.25], ["S", "8f", 0.2027, 0.4125, 0.1507]], "relaxed_in": "r²SCAN", "before_relaxation": {"source": "a calculated one, made by putting other elements into a structure from the Materials Project or the Crystallography Open Database and relaxing it with the learned potential PET-OMat", "space_group": "C2/c", "cell": {"a": 7.137, "b": 11.373, "c": 5.246, "beta": 111.57}, "sites": [["K", "4e", 0, 0.1435, 0.25], ["Mn", "4e", 0, 0.5011, 0.25], ["S", "8f", 0.1891, 0.3941, 0.0966]]}}, "notes_on_the_results": {"notes": ["The crystal's relaxation moved far from the starting structure.", "Through its 4 S, Mn shares edges with 2 Mn. That count leaves out K.", "Another structure of this formula, one built by analogy with a form of KCrS₂, in space group C2/m, lies 22 meV per atom above the crystal.", "The band gap is indirect, from the zone-boundary point k = (1, 0, −0.5) to Γ. The least direct gap lies at Γ. Here k is in the reciprocal axes of the conventional cell.", "Without a U, the gap in r²SCAN of a compound with moments on an open d shell can be several times too narrow."]}, "run_times": {"relaxation_and_ground_state": ["r²SCAN single point, 14 runs: from 8 s (8 atoms, 60 k-points, light settings) to 30 s (8 atoms, 150 k-points, spin-polarised, light settings) on 4 vCPUs (Intel Xeon), summing to 4.2 min.", "r²SCAN single point, 26 runs (spin-polarised): from 4 s (16 atoms, 30 k-points, light settings) to 21 s (8 atoms, 200 k-points, light settings) on 16 vCPUs, summing to 5.3 min.", "r²SCAN relaxation, 12 runs (spin-polarised): from 8 s (8 atoms, 100 k-points, 2 steps) to 55 s (16 atoms, 112 k-points, 9 steps) on 16 vCPUs, summing to 4.6 min.", "r²SCAN single point with band energies, 2 runs (8 atoms, 180 k-points, spin-polarised): 12 s (bands at 25 k-points) and 32 s (bands at 186 k-points) on 16 vCPUs (Intel Xeon).", "Together these used 3.1 vCPU-hours."]}}